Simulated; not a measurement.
{"formula": "AgCoF4", "space_group": "P-1", "property": "refractive index and optical absorption", "method": {"name": "r²SCAN+U by independent particles, moved to HSE06's gap, without excitons, local fields, phonons or spin–orbit coupling", "program": "dft", "known_error": "We have no test on magnets, and in our tests on 54 other crystals with direct gaps over 1.2 eV, it missed the refractive index measured below the gap by 3% on average."}, "notes": ["The onsets share the error of HSE06's gap. In our tests on 44 magnetic insulators of 3d metals, HSE06 missed the measured gap, mostly an edge of absorption, by 0.7 eV on average, and was usually too wide.", "The remaining notes are on the crystal's structure and ground state.", "In our tests on five chlorides and bromides, the gap in r²SCAN with a U was up to 1.5 eV too narrow. We have tested no fluoride, whose gap may be several eV too narrow.", "r²SCAN+U can choose the wrong magnetic order, or give one to a crystal that really has none.", "With a U, an order of the d orbitals can distort a crystal far more than it really does."], "caution": "Some of these results are doubtful; see the notes after them.", "values": {"refractive_index_at_long_wavelengths": 1.91, "electronic_permittivity": 3.69, "refractive_index_at_589_nm": 2.7, "refractive_index_at_589_nm_by_polarisation": {"nearly perpendicular to the bc plane": 2.16, "at 35° from c": 2.47, "at 25° from b": 3.41}, "birefringence_at_long_wavelengths": 0.438, "birefringence_at_589_nm": 1.245, "abbe_number": null, "onset_of_direct_absorption_at_1_per_μm_eV": 2.01, "onset_above_band_gap_eV": 0.02, "onset_of_direct_absorption_at_10_per_μm_eV": 2.1, "direct_absorption_at_589_nm_per_μm": 10, "efficiency_of_an_ideal_solar_cell_0.5_μm_thick_by_direct_absorption_percent": 22.2}, "structure": {"cell": {"a": 3.973, "b": 5.96, "c": 7.038, "alpha": 79.27, "beta": 89.73, "gamma": 89.85}, "sites": [["Ag", "2i", 0.2479, 0.4103, 0.272], ["Co", "2i", 0.2498, 0.1112, 0.8303], ["F", "2i", 0.249, 0.3305, 0.5998], ["F", "2i", 0.2496, 0.9141, 0.1223], ["F", "2i", 0.2505, 0.3537, 0.9558], ["F", "2i", 0.2536, 0.8522, 0.7341]], "relaxed_in": "r²SCAN+U (U = 2.3 eV on Co)", "starting_structure": "a calculated one from the Alexandria database"}, "ground_state": {"method": "r²SCAN+U", "program": "dft", "energy_above_hull_meV_per_atom": 62, "magnetic_order": "antiferromagnetic"}, "notes_on_the_results": {"notes": ["Every transition is moved up by 1.25 eV, which makes the least direct gap 2.01 eV, as in HSE06. The band gap in HSE06 is 1.99 eV, and without phonons nothing is absorbed between the two.", "The transition across r²SCAN+U's least direct gap is forbidden or nearly so: its Kane energy 2|p|²/m is under 0.01 eV. No transition at that point up to 3.0 eV higher has a mean Kane energy of 1 eV. But absorption is strong just above that gap, so the transition across the least direct gap doesn't describe the edge.", "The polarisations' onsets lie close together: their spread, from where one reaches 1 per μm to where all do, is 0.07 eV.", "Up to 9 eV, the mean ε₂, smoothed by 0.1 eV, has 6 peaks, of which the lowest in energy and the most prominent are 4.6 at 2.5 eV, 2.7 at 3.3 eV, 0.96 at 4.0 eV and 1.8 at 7.9 eV.", "Light of 589 nm lies above the direct gap, so the index there is the real part of a complex one, which we haven't tested and which can change fast with the wavelength. The mean index doesn't rise from 656 nm to 486, where it is 2.30 and 1.79, so it has no Abbe number.", "The mean indices, the absorption, its onsets and the efficiency are from n and k averaged over the three principal polarisations, whose permittivities are the eigenvalues of the complex tensor. The electronic permittivity is the mean of those eigenvalues in the static limit, and so needn't be the mean index squared. At 589 nm the three polarisations have indices of 2.27, 2.47 and 3.35, and coefficients 4πk/λ of 5.9, 1.6 and 23 per μm. The principal polarisations aren't all linear here, so their indices differ from those of linear ones, which give the birefringence. Where the polarisations differ much, a real film or powder can be far from their mean, depending on its grains' size and orientation.", "Sunlight (AM1.5G) offers 14.8 mA/cm² above the band gap of 1.99 eV, of which a film 500 nm thick on a mirror, with no reflection at its front, absorbs 14.2. With only the radiative loss of a perfect absorber with that gap, a film's efficiency would be 22.2%. That is as uncertain as the absorption near the edge.", "The shift exceeds the gap that it corrects, so the strength of the absorption near the edge is uncertain. Where that absorption is strong, the index is uncertain too, even at long wavelengths. In a magnet one shift for all transitions is crude, and those within an ion's own shell, which colour many such crystals, are missing.", "The remaining notes are on the crystal's structure and ground state.", "The crystal's structure is within 0.1 Å of space group P2_1/m.", "The crystal's relaxation began in space group C2/m with 12 atoms in the primitive cell, and didn't keep that symmetry.", "The crystal lies 62 meV per atom above another structure of this formula, one built by analogy with a form of AgPdF₄, in space group P2_1/c."]}, "run_times": {"this_property": ["HSE06 single point with band energies (24 atoms, 24 k-points, bands at 6 k-points, spin-polarised): 68 s on 16 vCPUs (AMD EPYC).", "r²SCAN+U single point with independent-particle optics (24 atoms, 120 k-points, 60-point k-mesh for the optics, 219 bands, k·p interpolation between the k-points, spin-polarised): 90 s on 16 vCPUs (AMD EPYC).", "r²SCAN+U single point with independent-particle optics (24 atoms, 120 k-points, 1 k-point for the optics, 51 empty bands, spin-polarised): 93 s on 16 vCPUs (AMD EPYC).", "Together these used 67 vCPU-minutes."]}}